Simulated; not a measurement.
{"formula": "Ni(C2H8N2)(C2O4)", "space_group": "C2/m", "property": "orbital make-up of the electronic states", "method": {"name": "r²SCAN+rVV10, with Löwdin's projections of the states", "program": "our DFT code", "known_error": "In our tests on 61 crystals, our DFT code and VASP agreed within 0.05 eV on a centre and 1 point on a share nine times in ten, but another choice of orbitals often changes a share by 10 to 60% of itself, and typically moves a centre by 0.1 eV, or by 0.3 for an early metal's d and 0.7 for a metal's p."}, "notes": ["Our DFT code projects the states on free atoms' orbitals, made orthogonal by Löwdin's method, and our own script averages over energy, so counts and shares are approximate.", "A shell's centre is the mean energy of the middle 80% of its filled states, over all its element's atoms, and its marks are the means around their 10% and 90% points. Its count includes its share of the bonds, so a formally empty shell has one too.", "Energies are from the valence-band top, and states are counted down to −12 eV. A shell may have gaps between its marks, so its centre is a mean and needn't be a level. Weight in a distant band can pull a mark far out, and the centre too.", "The shares of the highest filled and the lowest empty state are means over any states that are degenerate with them. Those within 0.3 eV can differ, since a flatter band nearby can outweigh that state.", "The rest of the states lies in shells that aren't named, such as most elements' outer s, or in no orbital, as between the atoms. Most metals' empty p shells aren't projected on, so their neighbours' counts and shares take in part of that weight.", "The remaining notes are on the crystal's structure and ground state.", "Without a U, the gap in r²SCAN+rVV10 of a compound with moments on an open d shell can be several times too narrow.", "r²SCAN+rVV10 can choose the wrong magnetic order, or give one to a crystal that really has none."], "caution": "Some of these results are doubtful; see the notes after them.", "structure": {"cell": {"a": 7.516, "b": 8.234, "c": 5.368, "beta": 109.41}, "sites": [["N", "4i", 0.2968, 0, 0.1369], ["H", "8j", 0.1505, 0.3921, 0.1845], ["H", "8j", 0.1588, 0.4002, 0.746], ["Ni", "2a", 0, 0, 0], ["C", "4h", 0, 0.094, 0.5], ["C", "4i", 0.3931, 0, 0.9384], ["O", "8j", 0.0047, 0.1637, 0.2942]], "relaxed_in": "r²SCAN+rVV10", "starting_structure": "a measured one from the Crystallography Open Database"}, "values": {"filled_shells": {"N 2p": {"electrons_per_atom": 4.1, "centre_eV": -5.86, "lower_mark_eV": -9.1, "upper_mark_eV": -2.1}, "H 1s": {"electrons_per_atom": 0.6, "centre_eV": -6.29, "lower_mark_eV": -10.4, "upper_mark_eV": -3.4}, "Ni 3d": {"electrons_per_atom": 8.3, "centre_eV": -1.58, "lower_mark_eV": -4.4, "upper_mark_eV": -0.6}, "C 2p": {"electrons_per_atom": 2.2, "centre_eV": -6.1, "lower_mark_eV": -9.1, "upper_mark_eV": -3.0}, "O 2p": {"electrons_per_atom": 4.6, "centre_eV": -4.78, "lower_mark_eV": -8.5, "upper_mark_eV": -1.9}}, "shares_within_0.3_eV_of_the_valence_band_top_percent": {"Ni 3d": 39, "N 2p": 30, "O 2p": 19, "C 2p": 3, "H 1s": 1, "the rest": 8}, "shares_within_0.3_eV_of_the_conduction_band_bottom_percent": {"C 2p": 45, "O 2p": 45, "H 1s": 3, "the rest": 6}, "shares_of_the_highest_filled_state_percent": {"Ni 3d": 36, "N 2p": 31, "O 2p": 21, "C 2p": 4, "H 1s": 1, "the rest": 7}, "shares_of_the_lowest_empty_state_percent": {"C 2p": 44, "O 2p": 43, "H 1s": 5, "the rest": 8}}, "ground_state": {"method": "r²SCAN+rVV10", "program": "our DFT code", "energy_above_hull_meV_per_atom": 88, "magnetic_order": "antiferromagnetic"}, "notes_on_the_results": {"notes": ["What a shell has below the lowest energy that is counted, as in the 2s bands of N, O and F, is left out, so its count can be short. That limit may run through a band here, so the marks and centres of H 1s may depend on it."]}, "run_times": {"this_property": ["Our DFT code, r²SCAN+rVV10 single point with density of states (38 atoms, 60 k-points, 693-point k-mesh for the density of states, spin-polarised): 89 s on 16 vCPUs (AMD EPYC)."]}}